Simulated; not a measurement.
{"formula": "CrPt9Sn2", "space_group": "P4/mmm", "property": "electric field gradients and quadrupole couplings", "method": {"name": "r²SCAN", "program": "dft", "known_error": "These runs use the DFT code's usual PAW data, as the ground state did."}, "notes": ["The gradients are for atoms at rest. Vzz is the tensor's principal value of largest size. A coupling is the size of eQVzz/h, for the isotope's tabulated quadrupole moment Q (Stone, IAEA, INDC(NDS)-0833, 2021). A site's number counts its element's sites in the structure's order.", "Spin–orbit coupling is left out, which can move the gradients at and beside Pt and Sn. In our tests it moved some heavy elements' by next to nothing, and Bi's in Bi₂Se₃ by over half.", "The gradients are those of the magnetic state, whose order, uneven filling of the orbitals or slight distortion can give a site a gradient or an asymmetry that the structure's symmetry forbids. Where it makes a site's atoms differ, the largest is given. An NQR line leaves out the hyperfine field of that order, which would split it.", "The remaining notes are on the crystal's structure and ground state.", "r²SCAN puts the magnetic metals Cr, Fe and Co too low in energy beside many of their compounds, so one that has been made can seem unstable, most of all where that element is among its competing phases.", "r²SCAN can give a metal moments that are too large, or that the real one lacks, and can choose the wrong order."], "caution": "Some of these results are doubtful; see the notes after them.", "structure": {"cell": {"a": 3.98, "c": 11.984}, "sites": [["Cr", "1a", 0, 0, 0], ["Pt", "1c", 0.5, 0.5, 0], ["Pt", "2e", 0, 0.5, 0.5], ["Pt", "2h", 0.5, 0.5, 0.3309], ["Pt", "4i", 0, 0.5, 0.1594], ["Sn", "2g", 0, 0, 0.3277]], "relaxed_in": "r²SCAN", "starting_structure": "a calculated one from the Alexandria database"}, "values": {"sites": {"Cr": {"Vzz_1e21_V_per_m2": -0.79, "asymmetry": 0.0, "isotope": "53Cr", "quadrupole_coupling_size_MHz": 2.88, "highest_NQR_line_MHz": 1.44}, "Pt1": {"Vzz_1e21_V_per_m2": -2.32, "asymmetry": 0.0, "Vzz_axis": "along c"}, "Pt2": {"Vzz_1e21_V_per_m2": -16.0, "asymmetry": 0.11, "Vzz_axis": "at right angles to c"}, "Pt3": {"Vzz_1e21_V_per_m2": -15.7, "asymmetry": 0.0, "Vzz_axis": "along c"}, "Pt4": {"Vzz_1e21_V_per_m2": -8.49, "asymmetry": 0.05, "Vzz_axis": "at right angles to c"}, "Sn": {"Vzz_1e21_V_per_m2": 0.83, "asymmetry": 0.0}}}, "ground_state": {"method": "r²SCAN", "program": "dft", "energy_above_hull_meV_per_atom": 22, "magnetic_order": "ferromagnetic"}, "notes_on_the_results": {"notes": ["At Pt1, a coarser mesh of k-points changes the gradient by 22%.", "By Löwdin's projections in the DFT code, Pt2's d orbitals hold 9.06 electrons, and dxy + dx²−y² − (dxz + dyz)/2 − dz² is +0.02, with z along the axis of Vzz; Pt3's d orbitals hold 9.07 electrons, and dxy + dx²−y² − (dxz + dyz)/2 − dz² is +0.02, with z along the axis of Vzz; Pt4's d orbitals hold 9.02 electrons, and dxy + dx²−y² − (dxz + dyz)/2 − dz² is +0.05, with z along the axis of Vzz. These counts move charge from anions to cations, so they compare only between sites with like neighbours, and to about 0.03 electron. A positive imbalance makes Vzz more positive, but uneven p orbitals, which aren't counted, often outweigh it.", "The gradient at Pt1, Pt2, Pt3 and Pt4 is what is left of large parts that cancel.", "At Cr and Sn, a coarser mesh of k-points may change the gradient by up to a quarter, or by 0.04 × 10²¹ V/m² where it is small.", "We haven't compared a gradient at Pt1, Pt2, Pt3 and Pt4 with measurement, so the known error doesn't cover it."]}, "run_times": {"this_property": ["r²SCAN single point with electric field gradients (12 atoms, 972 k-points, spin-polarised): 95 s on 16 vCPUs (Intel Xeon).", "r²SCAN single point with electric field gradients on a coarser k-mesh as a check (12 atoms, 486 k-points, spin-polarised): 2.0 min on 4 vCPUs (Intel Xeon).", "r²SCAN single point (12 atoms, 648 k-points, spin-polarised): 39 s on 16 vCPUs (AMD EPYC).", "Together these used 44 vCPU-minutes."]}}